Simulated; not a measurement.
{"formula": "KNbPSe5", "space_group": "C2/m", "property": "refractive index and optical absorption", "method": {"name": "r²SCAN+rVV10 by independent particles, moved to HSE06's gap, without excitons, local fields, phonons or spin–orbit coupling", "program": "dft", "known_error": "In our tests on 54 crystals with direct gaps over 1.2 eV, it missed the refractive index measured below the gap by 3% on average, while Abbe numbers were about a quarter too high, and absorption near the edge was often only half the measured."}, "notes": ["The onsets share the error of HSE06's gap. In our tests on 150 semiconductors to which it gave 1 to 4 eV, HSE06 missed the measured gap by 0.3 eV on average, and was up to about 1 eV too narrow in ionic ones."], "caution": "Some of these results are doubtful; see the notes after them.", "structure": {"cell": {"a": 18.539, "b": 7.287, "c": 6.661, "beta": 99.36}, "sites": [["K", "4i", 0.2362, 0, 0.2356], ["Nb", "4g", 0, 0.1992, 0], ["P", "4i", 0.3634, 0, 0.7933], ["Se", "4i", 0.0676, 0, 0.7938], ["Se", "4i", 0.2455, 0, 0.7442], ["Se", "4i", 0.4167, 0, 0.1176], ["Se", "8j", 0.0893, 0.2573, 0.3396]], "relaxed_in": "r²SCAN+rVV10", "starting_structure": "a calculated one from the Open Quantum Materials Database"}, "values": {"refractive_index_at_long_wavelengths": 2.64, "electronic_permittivity": 6.95, "refractive_index_at_589_nm": 3.03, "refractive_index_at_589_nm_by_polarisation": {"at 33° from a": 2.84, "at 43° from c": 2.98, "along b": 3.26}, "birefringence_at_long_wavelengths": 0.148, "birefringence_at_589_nm": 0.414, "abbe_number": null, "onset_of_direct_absorption_at_1_per_μm_eV": 1.49, "onset_above_band_gap_eV": 0.19, "onset_of_direct_absorption_at_10_per_μm_eV": 2.4, "direct_absorption_at_589_nm_per_μm": 1.0, "efficiency_of_an_ideal_solar_cell_0.5_μm_thick_by_direct_absorption_percent": 26.9}, "ground_state": {"method": "r²SCAN+rVV10", "program": "dft", "energy_above_hull_meV_per_atom": 18, "magnetic_order": "none"}, "notes_on_the_results": {"notes": ["Every transition is moved up by 0.66 eV, which makes the least direct gap 1.32 eV, as in HSE06. The band gap in HSE06 is 1.29 eV, and without phonons nothing is absorbed between the two.", "The transition across r²SCAN+rVV10's least direct gap, at Γ, is weak: its Kane energy 2|p|²/m is 0.07 eV, as a mean over polarisations. The first transition at that point whose mean Kane energy is 1 eV or more lies 2.26 eV higher.", "Some polarisation reaches 1 per μm at 1.32 eV, and at 1.61 eV all of them do, a spread of 0.29 eV. The first polarisation lies at 30° from a and the last along c, 51° apart. In between, the strongest absorption falls back to 1.9 per μm, at 1.44 eV.", "Up to 8 eV, the mean ε₂, smoothed by 0.1 eV, has 6 peaks, of which the lowest in energy and the most prominent are 0.90 at 1.7 eV, 5.4 at 2.8 eV, 6.2 at 3.9 eV and 7.3 at 6.1 eV.", "Light of 589 nm lies above the direct gap, so the index there is the real part of a complex one, which we haven't tested and which can change fast with the wavelength. The mean index rises by 0.0434 from 656 to 486 nm, for an Abbe number of 46.9, which doesn't count, since the crystal absorbs at or near those wavelengths.", "Sunlight (AM1.5G) offers 35.9 mA/cm² above the band gap of 1.29 eV, of which a film 500 nm thick on a mirror, with no reflection at its front, absorbs 29.4. With only the radiative loss of a perfect absorber with that gap, a film's efficiency would be 26.9%.", "The remaining notes are on the crystal's structure and ground state.", "At its size, the gap in r²SCAN+rVV10 is typically 20 to 40% too narrow, by our tests, and can be under half the real one."]}, "run_times": {"this_property": ["HSE06 single point with band energies (16 atoms, 48 k-points, bands at 5 k-points): 45 s on 32 vCPUs (Intel Xeon).", "r²SCAN+rVV10 single point with independent-particle optics (16 atoms, 80 k-points, 40-point k-mesh for the optics, 196 bands, k·p interpolation between the k-points): 81 s on 16 vCPUs (Intel Xeon).", "r²SCAN+rVV10 single point with independent-particle optics (16 atoms, 80 k-points, 1 k-point for the optics, 35 empty bands): 37 s on 16 vCPUs (Intel Xeon).", "Together these used 55 vCPU-minutes."]}}